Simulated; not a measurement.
{"formula": "HfTa5Mo6", "space_group": "Immm", "property": "electric field gradients and quadrupole couplings", "method": {"name": "r²SCAN", "program": "dft", "known_error": "In our tests on 74 crystals, 83 quadrupole couplings of various elements lay typically 10% from the measured ones, and within 25% four times in five, though small ones can be far off."}, "notes": ["Spin–orbit coupling is left out, which can move the gradients at and beside Hf and Ta. In our tests it moved some heavy elements' by next to nothing, and Bi's in Bi₂Se₃ by over half."], "caution": "Some of these results are doubtful; see the notes after them.", "structure": {"cell": {"a": 4.566, "b": 6.462, "c": 13.703}, "sites": [["Hf", "2a", 0, 0, 0], ["Ta", "2d", 0.5, 0, 0.5], ["Ta", "4i", 0, 0, 0.3331], ["Ta", "4j", 0.5, 0, 0.1667], ["Mo", "4h", 0, 0.245, 0.5], ["Mo", "8l", 0, 0.2524, 0.1686]], "relaxed_in": "r²SCAN", "starting_structure": "a calculated one from the Alexandria database"}, "values": {"sites": null}, "ground_state": {"method": "r²SCAN", "program": "dft", "energy_above_hull_meV_per_atom": 36, "magnetic_order": "none"}, "notes_on_the_results": {"notes": ["The gradients are for atoms at rest. Vzz is the tensor's principal value of largest size, in 10²¹ V/m², and η its asymmetry. C_Q is the size of eQVzz/h, for ¹⁷⁷Hf, which has spin 7/2 and Q = +3370 mb (Stone, IAEA, INDC(NDS)-0833, 2021). A site's number counts its element's sites in the structure's order. None is given as a value, since a gradient at Hf didn't settle.", "The gradient at Hf didn't settle, since its Vzz of about −1.88 changes by 0.53 on a coarser mesh of k-points.", "Vzz at other sites: Ta1 −2.53, Ta2 +0.87, Ta3 +0.92, Mo1 +2.09, Mo2 +1.84. Vzz at Ta is unsure, since it changes much with the k-points.", "At another element's site that isn't called unsure, a coarser mesh of k-points may change the gradient by up to a quarter, or by 0.04 × 10²¹ V/m² where it is small."]}, "run_times": {"this_property": ["r²SCAN single point with electric field gradients, 2 runs (12 atoms): 12 s (480 k-points) and 14 s (960 k-points) on 16 vCPUs (AMD EPYC)."]}}